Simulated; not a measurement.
{"formula": "Sr2ScPt4Sn3", "space_group": "P-4m2", "property": "plasma frequency and Fermi velocity", "method": {"name": "r²SCAN", "program": "The DFT code and BoltzTraP2 26.3.1", "known_error": "In our tests on 28 metals, its plasma frequencies missed the measured ones by 13% in the median and were mostly too high, most of all in the magnets Fe and FeSn, at 1.7 and 2.6 times the measured."}, "notes": ["BoltzTraP2 interpolated the bands from 228 irreducible k-points. The sums over the Fermi surface are at 300 K, without spin–orbit coupling. The plasma frequency is Drude's, unscreened. All electrons are taken to have one mean free path λ, which isn't calculated. Correlations that make electrons heavier are left out."], "structure": {"cell": {"a": 4.577, "c": 11.021}, "sites": [["Sr", "2g", 0, 0.5, 0.262], ["Sc", "1a", 0, 0, 0], ["Pt", "1c", 0.5, 0.5, 0.5], ["Pt", "1d", 0, 0, 0.5], ["Pt", "2g", 0, 0.5, 0.8651], ["Sn", "1b", 0.5, 0.5, 0], ["Sn", "2g", 0, 0.5, 0.6253]], "relaxed_in": "r²SCAN", "starting_structure": "a calculated one from the Alexandria database"}, "values": {"plasma_frequency_eV": 3.4, "rms_fermi_velocity_1e5_m_per_s": 4.67, "resistivity_times_mean_free_path_1e-16_ohm_m2": 21.4, "lowest_plasma_frequency_eV": 2.14, "highest_plasma_frequency_eV": 3.88, "resistivity_times_mean_free_path_along_best_axis_1e-16_ohm_m2": 16.6, "resistivity_times_mean_free_path_along_worst_axis_1e-16_ohm_m2": 52.1}, "ground_state": {"method": "r²SCAN", "program": "dft", "energy_above_hull_meV_per_atom": 46, "magnetic_order": "none"}, "notes_on_the_results": {"notes": ["The plasma frequency is 3.88 eV in the ab plane and 2.14 along c, with a root mean square of 3.40. On their own k-mesh, these sums have 0.47 states per eV and atom at the Fermi level.", "The resistivity times λ is 16.6 × 10⁻¹⁶ Ω m² in the ab plane and 52.1 along c, with a harmonic mean of 21.4."]}, "run_times": {"this_property": ["r²SCAN single point with band energies (10 atoms, 196 k-points, bands at 40 k-points): 30 s on 4 vCPUs (AMD EPYC).", "r²SCAN single point with band energies, 4 runs (10 atoms, 196 k-points): from 14 s (bands at 98 k-points) to 59 s (bands at 320 k-points) on 16 vCPUs (AMD EPYC), summing to 2.3 min.", "BoltzTraP2, band interpolation and Boltzmann transport, 3 runs (10 atoms, 7 bands): from 4 s (40 irreducible k-points) to 4 s (228 irreducible k-points) on 4 vCPUs (AMD EPYC), summing to 12 s.", "Together these used 40 vCPU-minutes."]}}